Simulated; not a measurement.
{"formula": "C7H13Cl2N3O2", "space_group": "P2_1", "property": "relaxed structure and formation energy", "method": {"name": "r²SCAN+rVV10", "program": "dft", "known_error": "On molecular and organic crystals with hydrogen in our tests, none with a Hubbard U, it put 14 formation energies 0.1 eV per atom below their measured enthalpies, and made volumes 5% too small, on average. Its competing phases and elements may have used any of our builds. Put on one zero, their energies agreed within 0.13 meV per atom in nine of ten, but about one magnetic run in fifty ended in another state."}, "notes": ["The hull is built from a list of measured and predicted phases of these elements, in the same method. Most of those were relaxed by a learned potential and then loosely by DFT, which in a few left the potential's cell as it was.", "The formation energy leaves out zero-point energy, which matters with so much hydrogen, and in our tests those of compounds rich in N–H bonds lay 0.06 to 0.19 eV per atom below their measured enthalpies.", "The cohesive energy is relative to free atoms, and not to free molecules.", "An organic compound can lie far above the hull and still keep, since its bonds change only over high barriers.", "The groups are judged by their atoms' distances, and leave out bonds to metals.", "A label such as C1 counts that element's sites, in the structure's order.", "The formation energy is relative to graphite, H₂ molecules, O₂ molecules, N₂ molecules and Cl₂ molecules.", "Our list of phases has no other structure of this formula, so none was compared.", "In a crystal of molecules, the gap in r²SCAN+rVV10 was typically 35 to 45% narrower than by G₀W₀ in our tests."], "structure": {"cell": {"a": 8.214, "b": 6.837, "c": 9.307, "beta": 94.08}, "sites": [["C", "2a", 0.0421, 0, 0.2578], ["C", "2a", 0.0532, 0.309, 0.769], ["C", "2a", 0.1919, 0.9693, 0.3535], ["C", "2a", 0.2153, 0.3455, 0.8522], ["C", "2a", 0.3408, 0.9203, 0.5582], ["C", "2a", 0.3516, 0.9594, 0.3234], ["C", "2a", 0.3542, 0.3771, 0.0791], ["H", "2a", 0.03, 0.0494, 0.8804], ["H", "2a", 0.038, 0.6053, 0.6946], ["H", "2a", 0.104, 0.7265, 0.0708], ["H", "2a", 0.0763, 0.0606, 0.1557], ["H", "2a", 0.0813, 0.2464, 0.6659], ["H", "2a", 0.0832, 0.9369, 0.552], ["H", "2a", 0.1302, 0.6045, 0.2323], ["H", "2a", 0.3241, 0.3616, 0.1905], ["H", "2a", 0.3728, 0.8978, 0.6715], ["H", "2a", 0.4081, 0.9693, 0.2229], ["H", "2a", 0.4032, 0.5219, 0.0588], ["H", "2a", 0.4411, 0.2665, 0.0499], ["H", "2a", 0.4337, 0.4233, 0.5328], ["O", "2a", 0.2013, 0.3511, 0.9938], ["O", "2a", 0.3407, 0.3695, 0.7945], ["N", "2a", 0.046, 0.6648, 0.1564], ["N", "2a", 0.1893, 0.9432, 0.5], ["N", "2a", 0.441, 0.93, 0.4522], ["Cl", "2a", 0.1843, 0.4511, 0.431], ["Cl", "2a", 0.2253, 0.8621, 0.9082]], "relaxed_in": "r²SCAN+rVV10", "before_relaxation": {"source": "a measured one from the Crystallography Open Database", "space_group": "P2_1", "cell": {"a": 8.215, "b": 7.105, "c": 9.512, "beta": 94.54}, "sites": [["C", "2a", 0.0414, 0, 0.2619], ["C", "2a", 0.0544, 0.32, 0.7675], ["C", "2a", 0.1885, 0.969, 0.3593], ["C", "2a", 0.2186, 0.354, 0.8498], ["C", "2a", 0.3297, 0.923, 0.5639], ["C", "2a", 0.3493, 0.962, 0.337], ["C", "2a", 0.3586, 0.388, 0.0729], ["H", "2a", 0.0161, 0.0641, 0.8564], ["H", "2a", 0.0293, 0.589, 0.6971], ["H", "2a", 0.068, 0.7277, 0.0691], ["H", "2a", 0.0694, 0.0481, 0.1738], ["H", "2a", 0.0799, 0.2672, 0.6786], ["H", "2a", 0.0834, 0.9389, 0.5486], ["H", "2a", 0.1425, 0.6536, 0.2136], ["H", "2a", 0.3405, 0.3863, 0.1708], ["H", "2a", 0.3564, 0.9037, 0.6615], ["H", "2a", 0.3934, 0.9812, 0.248], ["H", "2a", 0.411, 0.4968, 0.0487], ["H", "2a", 0.4306, 0.2799, 0.0575], ["H", "2a", 0.4487, 0.4218, 0.5191], ["O", "2a", 0.2049, 0.36, 0.9878], ["O", "2a", 0.3409, 0.377, 0.7945], ["N", "2a", 0.0433, 0.678, 0.1586], ["N", "2a", 0.1807, 0.942, 0.5026], ["N", "2a", 0.4346, 0.934, 0.4656], ["Cl", "2a", 0.1892, 0.456, 0.4242], ["Cl", "2a", 0.216, 0.871, 0.911]]}}, "values": {"formation_energy_eV_per_atom": -0.401, "energy_above_hull_meV_per_atom": 182, "cohesive_energy_eV_per_atom": 4.37, "band_gap_eV": 4.64, "gap_is_direct": false, "least_direct_gap_eV": 4.66, "density_g_per_cm3": 1.54, "volume_Å3_per_atom": 9.66, "magnetic_order": "none", "covalent_groups_of_non_metals_per_formula_unit": {"C7H13N3O2": 1}, "dimensions_of_bonding": 0, "is_polar": true, "nearest_neighbours_Å": {"H–N": 1.03, "C–H": 1.08, "C–O": 1.21, "C–C": 1.36, "H–Cl": 2.06}, "neighbours": {"C1": "2 H at 1.09 Å (108° apart) and 2 C at 1.48 and 1.53 Å (C–C–C 112°)", "C2": "1 H at 1.09 Å, 1 N at 1.48 Å and 2 C at 1.51 and 1.53 Å", "C3": "2 C at 1.36 and 1.48 Å and 1 N at 1.38 Å", "C4": "2 O at 1.21 and 1.33 Å (125° apart) and 1 C at 1.51 Å", "C5": "1 H at 1.08 Å and 2 N at 1.33 Å (N–C–N 108°)", "C6": "1 H at 1.08 Å, 1 C at 1.36 Å and 1 N at 1.38 Å (C–C–N 107°)", "C7": "3 H at 1.09 Å and 1 O at 1.45 Å", "H1, H3, H6, H7 and H13": "1 N at 1.03 to 1.05 Å, facing 1 Cl at 2.06 to 2.22 Å (N–H···Cl 150 to 177°)", "H2, H4, H5, H8, H9, H10, H11 and H12": "1 C at 1.08 to 1.09 Å", "O1": "2 C at 1.33 and 1.45 Å (114° apart)", "O2": "1 C at 1.21 Å", "N1": "3 H (1 at 1.04 and 2 at 1.05 Å) and 1 C at 1.48 Å", "N2 and N3": "1 H at 1.03 Å and 2 C at 1.33 to 1.38 Å (C–N–C 109 to 110°)", "Cl1": "3 H (1 at 2.15, 1 at 2.20 and 1 at 2.22 Å)", "Cl2": "2 H at 2.06 and 2.09 Å (88° apart)"}, "lowest_mixture_of_other_formulas": [{"formula": "NH4Cl", "space_group": "P-43m", "share_of_atoms": 0.444, "formation_energy_eV_per_atom": -0.706, "structure_is_from": "the Materials Project"}, {"formula": "(NH4)2CO3·H2O", "space_group": "Pnma", "share_of_atoms": 0.315, "formation_energy_eV_per_atom": -0.855, "structure_is_from": "OQMD"}, {"formula": "C", "share_of_atoms": 0.241}], "energy_above_that_mixture_meV_per_atom": 182}, "measured": ["Measured at 294 K: a = 8.215 Å, b = 7.105 Å, c = 9.512 Å and β = 94.54° (Vilchiz et al., Acta Crystallographica C, 1996; COD 2004610). The relaxed volume is 5.8% smaller. In the measured cell, the relaxed fractional coordinates put every atom but H within 0.15 Å of its measured place, and every H within 0.38 Å. A measured place of H is often rough, above all where it was found with X-rays, which hardly see H and put it too near the atom that it is bonded to."], "notes_on_the_results": {"notes": ["DFT reaches this structure both by itself and after a learned potential has taken the relaxation's first steps. No distortion of lower symmetry was looked for, except any that an order of spins or orbitals brings, so the crystal may be unstable against one.", "Its volume ends 6% smaller than in the measured structure from which it began. The calculation leaves out thermal and zero-point expansion.", "The strongest bonds, judged by their lengths, form separate C₇H₁₃O₂N₃ groups and single Cl atoms, and the shortest contact between those is H–Cl at 2.06 Å. Between atoms other than H it is C–O at 2.89 Å.", "No moments survive from a start with parallel spins.", "The band gap is indirect, from the zone-boundary point k = (0, 0, 0.5) to Γ. The least direct gap lies at Γ. Here k is in the reciprocal axes of the conventional cell."]}, "run_times": {"relaxation_and_ground_state": ["The learned potential PET-MAD, first guess at the structure, which DFT may not use (54 atoms): 22 s on 4 vCPUs (Intel Xeon).", "r²SCAN+rVV10 single point, 2 runs (54 atoms, 24 k-points, spin-polarised): 19 to 21 s each on 16 vCPUs (AMD EPYC).", "r²SCAN+rVV10 relaxation, 4 runs (54 atoms): from 24 s (72 k-points, 2 steps) to 52 s (24 k-points, 13 steps) on 16 vCPUs (AMD EPYC), summing to 2.2 min.", "r²SCAN+rVV10 single point with band energies, 2 runs (54 atoms, 24 k-points): 22 s (bands at 31 k-points) and 29 s (bands at 69 k-points) on 16 vCPUs (AMD EPYC).", "Together these used 61 vCPU-minutes."]}}